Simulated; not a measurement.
{"formula": "CaMnI4", "space_group": "C2/m", "property": "band gap", "method": {"name": "HSE06, without phonons or spin–orbit coupling, but for the values that name the coupling", "program": "dft", "known_error": "We have no test on such magnets, and in our tests on 44 magnetic insulators of 3d metals HSE06 missed the measured gap by 0.7 eV on average."}, "notes": ["Whether the gap is direct is judged in the zone of the magnetic cell, which is twice as large as the crystal's primitive cell and folds its bands.", "Excitations within a partly filled d shell can absorb light far below this gap.", "That is with the moments along c, and is only an estimate, since a magnet's band edges may be other states in the two methods.", "The remaining notes are on the crystal's structure and ground state.", "r²SCAN+U+rVV10 can choose the wrong magnetic order, or give one to a crystal that really has none."], "structure": {"cell": {"a": 15.701, "b": 4.29, "c": 7.496, "beta": 118.14}, "sites": [["Ca", "2a", 0, 0, 0], ["Mn", "2d", 0, 0.5, 0.5], ["I", "4i", 0.1224, 0, 0.7728], ["I", "4i", 0.3742, 0, 0.6909]], "relaxed_in": "r²SCAN+U+rVV10 (U = 1.7 eV on Mn)", "starting_structure": "a calculated one, made by putting other elements into a structure from the Materials Project or the Crystallography Open Database and relaxing it with the learned potential PET-OMat"}, "values": {"band_gap_eV": 3.75, "gap_type": "direct", "least_direct_gap_eV": 3.75, "band_gap_with_spin_orbit_eV": 3.6, "sizes_of_the_largest_moments_within_atomic_spheres_μB": {"Mn": 4.65}}, "ground_state": {"method": "r²SCAN+U+rVV10", "program": "dft", "energy_above_hull_meV_per_atom": 16, "band_gap_eV": 3.24, "band_gap_with_spin_orbit_eV": 3.1, "magnetic_order": "antiferromagnetic"}, "notes_on_the_results": {"notes": ["The gap with spin–orbit coupling is HSE06's, less the 0.15 eV that the coupling takes from the gap in r²SCAN+U+rVV10 on this structure."]}, "run_times": {"this_property": ["HSE06 single point with band energies (12 atoms, 24 k-points, bands at 6 k-points, spin-polarised): 1.8 min on 16 vCPUs (Intel Xeon)."]}}